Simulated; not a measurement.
{"formula": "Na2Te2O5", "space_group": "C2/c", "property": "point defect", "of": {"defect": "Sb on Te's site", "site": ["Te", "8f", 0.1896, 0.4114, 0.4537]}, "method": {"name": "HSE06 supercell at one k-point, with the atoms held where r²SCAN left them after a search in PBEsol, and corrected for its size", "program": "VASP 6.6.1, with our DFT code for the band gap and the permittivities, and pydefect 0.10.1 for the correction", "known_error": "Twenty donors' levels were 0.13 eV from measured ones on average, but the eight deeper than 0.1 eV were 0.3 off and the worst 1.2; it binds localised holes less deeply than our study in r²SCAN, by up to 2 eV in the widest gaps."}, "notes": ["Charges from +1 to −1 were calculated, in a supercell of 72 atoms whose images lie 9.8 Å apart. There, at one mean-value k-point, away from Γ, VASP relaxed nine defect structures with PBEsol, and then, with r²SCAN, the best at each charge that the defect held. A relaxation stops, often at its first step in the second functional, once it is predicted to gain under 4 meV more in the first or 8 meV in the second, and that gain is counted. One that runs out of steps may have up to 50 meV left. The size correction (after Kumagai and Oba) uses a static permittivity of 6 to 40 by axis. Of two sites it is on the one that is lowest at a charge of −1, by 0.00 eV in PBEsol. Its other charges were started only there, and on another site its levels may differ.", "Only the nearest neighbours are listed, so longer bonds may be left out.", "The remaining notes are on the crystal's structure and ground state.", "The gap in r²SCAN is typically 20 to 30% too narrow, by our tests."], "caution": "Some of these results are doubtful; see the notes after them.", "values": {"host_band_gap_eV": 4.09, "stable_charges": [1, 0, -1], "transition_levels": [{"charges": "+1/0", "above_valence_band_eV": 0.89, "below_conduction_band_eV": 3.2}, {"charges": "0/-1", "above_valence_band_eV": 1.06, "below_conduction_band_eV": 3.03}]}, "structure": {"cell": {"a": 23.513, "b": 4.894, "c": 9.741, "beta": 102.63}, "sites": [["Na", "8f", 0.0511, 0.0174, 0.4111], ["Na", "8f", 0.1709, 0.0068, 0.706], ["Te", "8f", 0.06, 0.4954, 0.1779], ["Te", "8f", 0.1896, 0.4114, 0.4537], ["O", "8f", 0.046, 0.47, 0.861], ["O", "8f", 0.0523, 0.1194, 0.1549], ["O", "8f", 0.1459, 0.4958, 0.248], ["O", "8f", 0.1475, 0.0989, 0.4621], ["O", "8f", 0.2469, 0.252, 0.3654]], "relaxed_in": "r²SCAN", "starting_structure": "a measured one from the Crystallography Open Database"}, "ground_state": {"method": "r²SCAN", "program": "our DFT code", "energy_above_hull_meV_per_atom": 0, "magnetic_order": "none"}, "notes_on_the_results": {"notes": ["VASP then ran HSE06 on four of the defect's structures and on the perfect cell, with the atoms held. Those are the states that were stable in r²SCAN or might become so, and the hybrid hasn't tested any other charge. The valence-band top is the perfect cell's highest level, moved by r²SCAN's step from its k-point to the true top, and the gap of 4.1 eV is HSE06's by our DFT code. These values leave out spin–orbit coupling, which narrows the ground state's gap by 0.04 eV.", "As the Fermi level rises through the gap, the defect's charge goes from +1 to 0, then −1. (+1/0) lies 0.89 eV above the valence-band top and 3.20 eV below the conduction-band bottom. (0/−1) lies 1.06 eV above the valence-band top and 3.03 eV below the conduction-band bottom.", "Counting from the valence-band top, the study from r²SCAN's energies, in the same gap, has (+1/0) unsettled at 0.29 eV; (0/−1) at 1.47 eV. That study's energy at a charge of 0 isn't plain r²SCAN's, whose self-interaction tends to spread a carrier. The trapped hole's energy is taken from its orbital, as calculated in the same structure without that carrier.", "At a charge of −1, it has 4 O at 1.90 to 2.27 Å, where Te had 4 O at 1.83 to 2.20 Å. At a charge of 0, with one unpaired electron and 80% of the atoms' spin on one Sb and three O, it has 4 O at 1.87 to 2.17 Å, where Te had 4 O at 1.83 to 2.20 Å. At a charge of +1, it has 4 O at 1.84 to 1.99 Å, where Te had 4 O at 1.83 to 2.20 Å, and lies 0.4 Å off the site.", "At a charge of 0, HSE06 leaves a force of 0.8 eV/Å, net of any in the perfect cell, on an atom, so that state might gain up to some tenths of an eV by relaxing. With self-interaction taken out, the study in r²SCAN traps a hole 1.47 eV from the valence-band top, at a charge of 0. Methods can differ by half an eV or more on such a carrier, even on one structure.", "The charge 0 is stable by only 0.09 eV, which is within this method's error, so it may not be stable at all. In the study in r²SCAN, the last hole at a charge of +1 is bound hardly more deeply, if at all, than one that traps itself in the perfect crystal, which gains 0.44 eV with its self-interaction avoided. So it may belong or pass to the host, and that charge may not be stable. HSE06 often makes so wide a gap too narrow, by a few tenths of an eV or, in the widest, by over 2 eV, so levels may lie further from one edge or both than is given, and one just inside the true gap may be missed."]}, "run_times": {"this_property": ["Our DFT code, r²SCAN single point (36 atoms, 25 k-points): 34 s on 4 vCPUs (Intel Xeon Platinum 8259CL).", "Our DFT code, HSE06 single point with band energies (36 atoms, 10 k-points, bands at 4 k-points): 4.7 min on 16 vCPUs (Intel Xeon).", "Our DFT code, r²SCAN single point with band energies (36 atoms, 36 k-points, bands at 4 k-points): 36 s on 4 vCPUs (Intel Xeon 6975P-C).", "Our DFT code, r²SCAN DFPT Γ-point phonons, permittivity and Born charges with their ground state (36 atoms, 25 k-points, further k-points of its own for the field's response): 8 s on one H100 GPU.", "pydefect, finite-size charge corrections, 19 runs: 2 to 6 s each on 4 vCPUs (AMD EPYC), summing to 51 s.", "Its runs, timed or not, include those on the perfect crystal, and the semilocal search for the defect's structures."]}}